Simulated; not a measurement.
{"formula": "Ir", "space_group": "P6_3/mmc", "property": "surface energy and work function", "of": {"face": "(1 0 -1 0)", "termination": "Ir, with 2 Ir at 0.79 Å beneath it as cut"}, "method": {"name": "r²SCAN on a slab", "program": "dft", "known_error": "In our r²SCAN tests, work functions were 0.2 eV too low on average and up to 0.7 (37 faces of 16 crystals), and five elements' mean surface energies within 21% of measurement; compounds' are untested."}, "notes": ["The surface stress is rough: in our test on one face of a metal, it went from 0.8 to 1.9 N/m with the mesh and the thickness.", "The cut breaks 49.7 Ir–Ir (2.72 Å) bonds per nm², for the two new faces together.", "The slab is bare and stoichiometric. A learned potential (PET-OMat) chose its cut and starting positions, from which r²SCAN relaxed it. A reconstruction may have been missed, and no other thickness was tried.", "The values leave out spin–orbit coupling."], "caution": "The crystal's structure or ground state is in some doubt; see the notes after the results.", "values": {"surface_energy_J_per_m2": 2.61, "work_function_eV": 5.45, "tensile_surface_stress_averaged_over_directions_N_per_m": 4.2, "outer_atoms_move_out_from_slab_middle_A": {"Ir": -0.16}}, "measured": ["Measured on Ir (phase not stated): work function 5.4 eV (zero-temperature intercept of linear fit in T).", "Measured on Ir (Fm-3m): work function 5.67 eV (one particular crystal face)."], "structure": {"cell": {"a": 2.721, "c": 8.878}, "sites": [["Ir", "2a", 0, 0, 0], ["Ir", "2c", "1/3", "2/3", 0.25]], "relaxed_in": "r²SCAN", "starting_structure": "a calculated one from the Open Quantum Materials Database", "slab": {"atoms": 28, "thickness_A": 16.5, "surface_cell": {"a": 2.72, "b": 8.88, "gamma": 90.0}}}, "ground_state": {"method": "r²SCAN", "program": "dft", "energy_above_hull_meV_per_atom": 40, "magnetic_order": "none"}, "notes_on_the_results": {"notes": ["The remaining notes are on the crystal's structure and ground state.", "Another structure of this formula, a measured one (COD 9008470) in space group Fm-3m, lies 40 meV per atom below the crystal."]}, "run_times": {"this_property": ["The learned potential PET-OMat, first guess at the structure, which DFT may not use (4 atoms): 7 s on 4 vCPUs (AMD EPYC).", "The learned potential PET-OMat, screening and relaxations of candidate slabs, 3 runs (at most 112 atoms): from 24 s (1 face) to 81 s (14 faces) on 16 vCPUs (Intel Xeon), summing to 2.3 min.", "r²SCAN relaxation in a fixed cell (8 atoms, 196 k-points, cell with vacuum, 5 steps): 39 s on 4 vCPUs (Intel Xeon).", "r²SCAN relaxation in a fixed cell, 3 runs (cell with vacuum): from 28 s (28 atoms, 70 k-points, 6 steps) to 3.1 min (56 atoms, 28 k-points, 5 steps) on 16 vCPUs, summing to 4.6 min.", "r²SCAN single point, 5 runs: from 21 s (4 atoms, 3,200 k-points) to 2.1 min (8 atoms, 1,740 k-points) on 4 vCPUs (Intel Xeon), summing to 5.2 min.", "r²SCAN single point, 3 runs (cell with vacuum): from 27 s (28 atoms, 140 k-points) to 3.6 min (56 atoms, 60 k-points) on 16 vCPUs, summing to 7.0 min.", "Together these used 4.1 vCPU-hours.", "These runs were for 4 cuts of its faces together."]}}